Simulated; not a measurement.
{"formula": "BaSr4Ga2", "space_group": "Cmmm", "property": "plasma frequency and Fermi velocity", "method": {"name": "r²SCAN", "program": "The DFT code and BoltzTraP2 26.3.1", "known_error": "In our tests on 28 metals, its plasma frequencies missed the measured ones by 13% in the median and were mostly too high, most of all in the magnets Fe and FeSn, at 1.7 and 2.6 times the measured."}, "notes": ["BoltzTraP2 interpolated the bands from 456 irreducible k-points. The sums over the Fermi surface are at 300 K, without spin–orbit coupling. The plasma frequency is Drude's, unscreened. All electrons are taken to have one mean free path λ, which isn't calculated. Correlations that make electrons heavier are left out.", "These are the figures of the magnetic order that is given, and can change much with that order."], "caution": "The crystal's structure or ground state is in some doubt; see the notes after the results.", "structure": {"cell": {"a": 5.463, "b": 19.607, "c": 5.497}, "sites": [["Ba", "2a", 0, 0, 0], ["Sr", "4i", 0, 0.3378, 0], ["Sr", "4j", 0, 0.1599, 0.5], ["Ga", "4j", 0, 0.4382, 0.5]], "relaxed_in": "r²SCAN", "starting_structure": "a calculated one from the Alexandria database"}, "values": {"plasma_frequency_eV": 1.81, "rms_fermi_velocity_1e5_m_per_s": 2.66, "resistivity_times_mean_free_path_1e-16_ohm_m2": 46.1, "lowest_plasma_frequency_eV": 1.69, "highest_plasma_frequency_eV": 1.91, "resistivity_times_mean_free_path_along_best_axis_1e-16_ohm_m2": 41.7, "resistivity_times_mean_free_path_along_worst_axis_1e-16_ohm_m2": 52.9}, "ground_state": {"method": "r²SCAN", "program": "dft", "energy_above_hull_meV_per_atom": 98, "magnetic_order": "antiferromagnetic"}, "notes_on_the_results": {"notes": ["The plasma frequency is 1.91 eV along c, 1.81 along b and 1.69 along a, with a root mean square of 1.81. On their own k-mesh, these sums have 0.74 states per eV and atom at the Fermi level.", "The resistivity times λ is 41.7 × 10⁻¹⁶ Ω m² along c, 45.0 along b and 52.9 along a, with a harmonic mean of 46.1.", "The remaining notes are on the crystal's structure and ground state.", "DFT often gives a metal weak moments that the real one lacks, so this one's may not be real."]}, "run_times": {"this_property": ["r²SCAN single point with band energies, 7 runs (14 atoms, 168 k-points, spin-polarised): from 87 s (bands at 36 k-points) to 5.0 min (bands at 320 k-points) on 16 vCPUs, summing to 18 min.", "BoltzTraP2, band interpolation and Boltzmann transport, 4 runs (14 atoms, 22 bands): from 3 s (36 irreducible k-points) to 5 s (456 irreducible k-points) on 4 vCPUs (AMD EPYC), summing to 15 s.", "Together these used 4.8 vCPU-hours."]}}